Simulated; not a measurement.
{"formula": "Sc2O3", "space_group": "Ia-3", "property": "a dopant's or impurity's charge states, levels and formation energy", "of": {"defect": "In on Sc's site", "site": ["Sc", "8a", 0, 0, 0]}, "series": ["Guests on Sc's site in Sc2O3 (Ia-3)", "In on Sc's site in different crystals"], "results": {"r²SCAN": {"method": {"name": "r²SCAN supercell at one k-point, searched from several starting structures in PBEsol, corrected for its size, and set against HSE06's band edges, with the energies of the states that are stable or nearly so from a larger supercell of 160 atoms", "program": "VASP 6.6.1 for the supercells and the alignment of the band edges, and our DFT code for the host's permittivities, gap in HSE06 and competing phases, with our own scripts for the search, the relaxations and the size correction", "known_error": "As it's run here, against 16 measured levels of s and p elements on a site (12 in Si or Ge), this method was 0.09 eV off on average, or 7% of the gap (34% at worst), where guessing mid-gap is 31% off. That passed our mark. It gave no value for 2 more. The tests of the method as it's run here weren't blind: the calculation, and our rules for which values count, were refined after results on those cases had been seen, though nothing was fitted to them. Formation energies were checked only for 8 interstitial 3d metals in Si, and were 0.43 eV (16%) from measured ones on average, and mostly too low.", "formation_energies": "They are VASP's, all lowered by 0.01 eV, which is our DFT code's difference from it on single points at a charge of 0, each with its own elements. That is because VASP's PAW files here are lighter."}, "values": {"host_band_gap_in_HSE06_eV": 5.69, "stable_charges": [0, -2], "transition_levels": [{"charges": "0/-2", "above_valence_band_eV": 5.18, "below_conduction_band_eV": 0.51}], "formation_energy_with_fermi_level_at_valence_band_top_eV": {"0": 0.23, "-1": 5.8, "-2": 10.59}, "formation_energy_with_fermi_level_in_mid_gap_eV": 0.23, "growth_for_these_energies": {"favours_the_defect": "most", "chemical_potentials_from_elements_at_0_K_eV": {"In": -2.98, "Sc": -8.01}, "in_equilibrium_with": ["solid In₂O₃ from the Materials Project"]}, "capture_of_a_carrier": {"charge_before": -2, "captures": "hole", "zero_phonon_line_eV": 4.79, "relaxation_energy_eV": 1.33, "mean_phonon_energy_meV": 50, "huang_rhys_factor": 26.6, "classical_barrier_to_nonradiative_capture_eV": 2.23, "emission_peak_if_radiative_eV": 3.45, "emission_width_at_300_K_eV": 0.7}}, "bader_charges": {"method": "Bader's partition of r²SCAN's density in our DFT code, on VASP's structures and spins, in units of e. They are usually much smaller than formal charges.", "by_the_cell's_charge": {"0": {"guest": 1.98, "atom_that_it_replaces": 2.1, "nearest_neighbours": [{"element": "O", "count": 6, "mean_charge": -1.38, "in_the_perfect_crystal": -1.4}]}, "−2": {"guest": 0.84, "atom_that_it_replaces": 2.1, "nearest_neighbours": [{"element": "O", "count": 6, "mean_charge": -1.37, "in_the_perfect_crystal": -1.4}]}}}, "second_code": {"method": "Our DFT code repeated the stable states in r²SCAN as single points on VASP's structures and spins, with its own PAW files and its own energies of the elements. It then searched each for a lower electronic state, with the spin free and the atoms held. The structures, the band edges, any change in a larger supercell and any hydrogen-like estimate are taken from the first calculation, so those aren't checked. For a localised carrier only the closed shell at its structure was repeated, since its energy is taken from that.", "levels_above_valence_band": {"(0/−2)": {"VASP_eV": 5.18, "dft_eV": 5.16, "difference_as_percent_of_the_gap": -0.4}}, "formation_energy_from_the_elements_in_mid_gap": {"VASP_eV": 5.27, "dft_eV": 5.26, "difference_as_percent": -0.2}, "search_by_charge": {"0": "It found no state more than 0.05 eV lower.", "−2": "It found no state more than 0.05 eV lower."}}}, "HSE06": {"method": {"name": "HSE06 supercell at one k-point, with the atoms relaxed from where r²SCAN left them after a search in PBEsol, and corrected for its size, with r²SCAN's changes of energy in a larger supercell of 160 atoms", "program": "Our DFT code, after the semilocal runs in VASP 6.6.1, with our own scripts for the search, the relaxations and the size correction", "known_error": "As it's run here, against 18 measured levels of s and p elements on a site (13 in Si or Ge), this method was 0.08 eV off on average, or 9% of the gap (36% at worst), and mostly too high, where guessing mid-gap is 32% off. That passed our mark. The tests of the method as it's run here weren't blind: the calculation, and our rules for which values count, were refined after results on those cases had been seen, though nothing was fitted to them."}, "values": {"host_band_gap_eV": 5.71, "stable_charges": null, "transition_levels": [{"charges": "+1/0", "above_valence_band_eV": null, "below_conduction_band_eV": null}, {"charges": "0/-2", "above_valence_band_eV": 5.28, "below_conduction_band_eV": 0.43}]}}, "DD-RSH-CAM": {"method": {"name": "DD-RSH-CAM supercell at one k-point, with the atoms relaxed from where r²SCAN left them after a search in PBEsol, and corrected for its size, with r²SCAN's changes of energy in a larger supercell of 160 atoms", "program": "Our DFT code, after the semilocal runs in VASP 6.6.1, with our own scripts for the search, the relaxations and the size correction", "known_error": "As it's run here, against 16 measured levels of s and p elements on a site (13 in Si or Ge), this method was 0.10 eV off on average, or 10% of the gap (42% at worst), and mostly too high, where guessing mid-gap is 31% off. That passed our mark. It gave no value for 2 more. The tests of the method as it's run here weren't blind: the calculation, and our rules for which values count, were refined after results on those cases had been seen, though nothing was fitted to them."}, "values": {"host_band_gap_eV": 7.28, "stable_charges": null, "transition_levels": [{"charges": "+1/0", "above_valence_band_eV": null, "below_conduction_band_eV": null}, {"charges": "0/-2", "above_valence_band_eV": 6.25, "below_conduction_band_eV": 1.03}]}}}, "agreement": "This defect has no settled list of stable charges in HSE06 or DD-RSH-CAM, so the functionals aren't compared on those, or on whether it has donor or acceptor levels. The one level that can be compared is (0/−2): r²SCAN, HSE06 and DD-RSH-CAM put it 91%, 92% and 86% of the way up their gaps, and differ by 6% of the gap. Levels that aren't settled in HSE06 and DD-RSH-CAM are left out of this comparison, and may differ more. These results aren't independent: the hybrids start from r²SCAN's structures and spins, or from each other's, and try no other charge, and r²SCAN takes HSE06's band edges.", "formation_energy_from_the_elements_in_mid_gap": {"about": "The guest comes from its element at 0 K, and any atom that it replaces returns to its own, so no compound limits their chemical potentials. The Fermi level is in the middle of HSE06's gap, and each method has its own lowest charge there. The elements have r²SCAN's structures and magnetic orders in each method, but for weak moments and moves worth under 0.05 eV, and any change that r²SCAN found in a larger supercell is added in each. Unless it's noted otherwise, the r²SCAN and rev-vdW-DF2 values are VASP's, shifted by our DFT code's difference from it on single points in r²SCAN. The HSE06 value comes from the same code and supercells as its levels, with no dispersion forces. The rev-vdW-DF2 value comes from single points in VASP on r²SCAN's structures and spins, at each charge within 0.5 eV of the lowest in r²SCAN. HSE06's and rev-vdW-DF2's formation energies haven't been checked against measurements. HSE06's value rests on elemental Sc, and a hybrid is poorly suited to a metal with partly filled d bands.", "r²SCAN": {"program": "VASP, shifted towards our DFT code", "charge": 0, "energy_eV": 5.26}, "HSE06": {"program": "our DFT code", "charge": 0, "energy_eV": 5.52, "by_charge_with_fermi_level_at_valence_band_top_eV": {"0": 5.52, "−2": 16.08}}, "rev-vdW-DF2": {"program": "VASP, shifted towards our DFT code", "charge": 0, "energy_eV": 5.38}, "agreement": {"on_the_sign": "they agree", "spread_eV": 0.26, "spread_as_percent_of_the_mean_size": 5}}, "explaining_quantities": {"about": "These are for the first supercell, and the charges that came out stable, except those whose energy is only an estimate. Each functional relaxes from the last one's structure, and stops once it's predicted to gain under 8 meV more (16 in r²SCAN, after its first step), so distances may be a few hundredths of an Å off its own minimum, or still the last one's. One k-point can split bonds that should be equal, by as much as 6% for a soft centre in a narrow gap, and so a splitting of that size doesn't show a real distortion. A guest's move off its site may be false too. Orbitals are Kohn–Sham ones at the supercell's one k-point, which misses the band edges, and count from that functional's own valence-band top with no correction for the cell's charge, so they aren't transition levels. The nearest atoms needn't all be bonded.", "host_band_edges_on_r²SCAN's_structure_with_the_mean_potentials_aligned": {"r²SCAN": {"valence_band_top_eV": 0.0, "conduction_band_bottom_eV": 4.45}, "HSE06": {"valence_band_top_eV": -0.68, "conduction_band_bottom_eV": 5.02}}, "host_static_permittivity_in_r²SCAN_principal_values": [15.6, 15.6, 15.6], "r²SCAN": {"moments_and_shares": "within VASP's atomic spheres", "nearest_atoms_of_the_replaced_atom_Å": {"O": [2.12, 2.12, 2.12, 2.12, 2.12, 2.12]}, "by_charge": {"+1": {"is_settled": false, "nearest_atoms_Å": {"O": [2.15, 2.15, 2.16, 2.16, 2.17, 2.24]}, "guest_off_its_site_Å": 0.04, "largest_move_of_a_host_atom_Å": 0.21, "percent_of_the_trapped_carrier_on_the_guest": 0}, "0": {"nearest_atoms_Å": {"O": [2.16, 2.16, 2.16, 2.16, 2.16, 2.16]}, "guest_off_its_site_Å": 0.0, "largest_move_of_a_host_atom_Å": 0.05, "the_cell's_moment_μB": 0, "highest_filled_orbital": {"eV": -0.06, "percent_on_the_guest": 1}, "lowest_empty_orbital": {"eV": 4.68, "percent_on_the_guest": 0}}, "-2": {"nearest_atoms_Å": {"O": [2.46, 2.46, 2.47, 2.47, 2.48, 2.48]}, "guest_off_its_site_Å": 0.54, "largest_move_of_a_host_atom_Å": 0.56, "the_cell's_moment_μB": 0, "highest_filled_orbital": {"eV": 3.03, "percent_on_the_guest": 42}, "lowest_empty_orbital": {"eV": 4.72, "percent_on_the_guest": 0}}}}, "HSE06": {"moments_and_shares": "Hirshfeld's and Voronoi's, in our DFT code", "nearest_atoms_of_the_replaced_atom_Å": {"O": [2.12, 2.12, 2.12, 2.12, 2.12, 2.12]}, "by_charge": {"+1": {"is_settled": false, "nearest_atoms_Å": {"O": [2.14, 2.14, 2.15, 2.16, 2.17, 2.27]}, "guest_off_its_site_Å": 0.06, "largest_move_of_a_host_atom_Å": 0.25, "the_cell's_moment_μB": 1, "moment_on_the_guest_μB": 0.0, "highest_filled_orbital": {"eV": -0.07, "percent_on_the_guest": 0}, "lowest_empty_orbital": {"eV": 1.54, "percent_on_the_guest": 0}}, "0": {"is_settled": false, "nearest_atoms_Å": {"O": [2.17, 2.17, 2.17, 2.17, 2.17, 2.17]}, "guest_off_its_site_Å": 0.0, "largest_move_of_a_host_atom_Å": 0.06, "the_cell's_moment_μB": 0, "highest_filled_orbital": {"eV": -0.06, "percent_on_the_guest": 1}, "lowest_empty_orbital": {"eV": 5.95, "percent_on_the_guest": 1}}, "-2": {"is_settled": false, "nearest_atoms_Å": {"O": [2.47, 2.47, 2.47, 2.48, 2.48, 2.48]}, "guest_off_its_site_Å": 0.51, "largest_move_of_a_host_atom_Å": 0.56, "the_cell's_moment_μB": 0, "highest_filled_orbital": {"eV": 3.47, "percent_on_the_guest": 39}, "lowest_empty_orbital": {"eV": 5.99, "percent_on_the_guest": 1}}}}, "DD-RSH-CAM": {"moments_and_shares": "Hirshfeld's and Voronoi's, in our DFT code", "nearest_atoms_of_the_replaced_atom_Å": {"O": [2.12, 2.12, 2.12, 2.12, 2.12, 2.12]}, "by_charge": {"+2": {"is_settled": false, "nearest_atoms_Å": {"O": [2.04, 2.05, 2.1, 2.15, 2.2, 2.32]}, "guest_off_its_site_Å": 0.36, "largest_move_of_a_host_atom_Å": 1.35, "the_cell's_moment_μB": 0, "highest_filled_orbital": {"eV": -0.13, "percent_on_the_guest": 0}, "lowest_empty_orbital": {"eV": 6.4, "percent_on_the_guest": 2}}, "+1": {"is_settled": false, "nearest_atoms_Å": {"O": [2.12, 2.13, 2.15, 2.15, 2.17, 2.3]}, "guest_off_its_site_Å": 0.09, "largest_move_of_a_host_atom_Å": 0.27, "the_cell's_moment_μB": 1, "moment_on_the_guest_μB": 0.0, "highest_filled_orbital": {"eV": -0.08, "percent_on_the_guest": 0}, "lowest_empty_orbital": {"eV": 3.42, "percent_on_the_guest": 1}}, "0": {"is_settled": false, "nearest_atoms_Å": {"O": [2.17, 2.17, 2.17, 2.17, 2.17, 2.17]}, "guest_off_its_site_Å": 0.0, "largest_move_of_a_host_atom_Å": 0.05, "the_cell's_moment_μB": 0, "highest_filled_orbital": {"eV": -0.06, "percent_on_the_guest": 1}, "lowest_empty_orbital": {"eV": 7.45, "percent_on_the_guest": 10}}, "-2": {"is_settled": false, "nearest_atoms_Å": {"O": [2.46, 2.46, 2.46, 2.48, 2.48, 2.48]}, "guest_off_its_site_Å": 0.47, "largest_move_of_a_host_atom_Å": 0.55, "the_cell's_moment_μB": 0, "highest_filled_orbital": {"eV": 4.02, "percent_on_the_guest": 41}, "lowest_empty_orbital": {"eV": 7.54, "percent_on_the_guest": 2}}}}}, "structure": {"host": {"relaxed_in": "r²SCAN", "relaxed_by": "our DFT code", "cell": {"a": 9.834}, "sites": [["Sc", "8a", 0, 0, 0], ["Sc", "24d", 0.2859, 0, 0.25], ["O", "48e", 0.0955, 0.1415, 0.6312]], "starting_structure": "a measured one from the Crystallography Open Database"}, "defect_in_r²SCAN": {"supercell_vectors_Å": [[0.0, 0.0, -9.834], [0.0, 9.834, 0.0], [9.834, 0.0, 0.0]], "the_16_nearest_atoms_from_the_guest_by_charge_Å": {"+1, not settled": [["O", 1.44, 1.23, -1.02], ["O", -0.99, 1.42, 1.28], ["O", 1.32, -1.01, 1.38], ["O", -1.43, -1.32, 0.95], ["O", -1.3, 0.95, -1.46], ["O", 0.89, -1.61, -1.28], ["Sc", -2.12, -0.01, 2.44], ["Sc", -2.48, 2.1, -0.04], ["Sc", 0.0, -2.5, 2.09], ["Sc", 0.01, 2.45, -2.17], ["Sc", 2.53, -2.2, 0.04], ["Sc", 2.17, 0.02, -2.56], ["Sc", 0.0, 2.44, 2.78], ["Sc", 2.48, 2.78, -0.04], ["Sc", 2.82, -0.03, 2.44], ["Sc", -2.47, -2.81, -0.01]], "0": [["O", -1.42, -1.3, 0.97], ["O", -0.97, 1.42, 1.3], ["O", -1.3, 0.97, -1.43], ["O", 1.3, -0.97, 1.42], ["O", 0.97, -1.42, -1.3], ["O", 1.42, 1.3, -0.97], ["Sc", -2.12, 0.01, 2.47], ["Sc", -2.47, 2.12, -0.01], ["Sc", -0.01, -2.47, 2.12], ["Sc", 2.12, -0.01, -2.47], ["Sc", 2.47, -2.12, 0.01], ["Sc", 0.01, 2.47, -2.12], ["Sc", 2.81, 0.0, 2.46], ["Sc", -2.81, 0.0, -2.46], ["Sc", 2.46, 2.81, 0.0], ["Sc", 0.0, 2.46, 2.81]], "-2": [["O", -1.64, 1.41, 1.17], ["O", 1.41, 1.17, -1.65], ["O", 1.17, -1.65, 1.42], ["O", -1.6, 0.73, -1.74], ["O", -1.74, -1.6, 0.73], ["O", 0.73, -1.74, -1.6], ["Sc", 2.14, -2.46, -0.27], ["Sc", -2.46, -0.27, 2.14], ["Sc", -0.27, 2.14, -2.46], ["Sc", 2.49, -0.32, 2.13], ["Sc", 2.13, 2.49, -0.32], ["Sc", -0.32, 2.13, 2.49], ["Sc", -2.82, 1.84, -0.36], ["Sc", 1.84, -0.36, -2.82], ["Sc", -0.36, -2.82, 1.84], ["O", 0.6, 3.21, 0.98]]}}}, "notes": {"on all the methods": ["Charges from +2 to −2 were calculated, in a supercell of 80 atoms whose images lie 9.8 Å apart. There, at one mean-value k-point, away from Γ, VASP relaxed 75 defect structures with PBEsol, and then, with r²SCAN, the best at each charge that the defect held. A relaxation stops, often at its first step in the second functional, once it is predicted to gain under 4 meV more in the first or 8 meV in the second (16 after its first step), and that gain is counted. One that runs out of steps may have up to 50 meV left. The size correction (after Kumagai and Oba) uses a static permittivity of 15.6. Of the structures in PBEsol, 28 began from random distortions on the reported site, at charges of 0, −1 and −2, and eight of these came to no usable end. Where PBEsol left other forms near the best there, the lowest few were relaxed in r²SCAN too. That stage found no clearly lower state that is counted. Each of two sites of Sc had its own search through the charges. The numbers here are for the site Sc1, on which the defect costs least in r²SCAN, to within 0.1 eV, in mid-gap.", "The levels on the other site are only for information, and are from r²SCAN's energies in the first supercell, counted from HSE06's valence-band top. On Sc2 it costs 0.04 eV more in mid-gap, and has (+1/0) at 0.55 eV; (0/−2) at 5.31 eV.", "An electron that might trap itself beside it wasn't sought.", "Only the nearest neighbours are listed, so longer bonds may be left out.", "An element's sites are numbered in the order in which the structure lists them.", "Every value leaves out spin–orbit coupling, which in r²SCAN hardly changes the host's gap.", "The host was relaxed with its symmetry kept. On a coarser k-mesh that both codes took, VASP's gap with the supercell's PAW files differs from our DFT code's in HSE06 by −0.010 eV (−0.2%), and in DD-RSH-CAM by +0.015 eV (+0.2%).", "DD-RSH-CAM's share of exact exchange comes from the electronic permittivity in r²SCAN, and wasn't made self-consistent. Fitted to the screening in the random-phase approximation on r²SCAN's bands, its inverse range is 1.45 Å⁻¹.", "The search can still miss a lower structure. In 91 settled defects of a random sample, twelve further random starting structures at each charge that they held lowered the least energy at some Fermi level by over 0.1 eV in 11, in r²SCAN's first supercell. The median of those falls was 0.4 eV (17% of the gap), and the largest 1.9 eV. Counting unstable charges too, 27 of 424 states fell by over 0.1 eV. This record's values include no such further random structures.", "To scale any error here, 0.1 eV is 1.8% of this crystal's gap in HSE06. The tests and other runs of ours that the methods' notes cite mostly used earlier builds of the programs."], "on r²SCAN": ["Aligned by the mean electrostatic potential, HSE06's valence-band top lies 0.68 eV below r²SCAN's, and its conduction-band bottom 0.57 eV above r²SCAN's, whose gap is 4.45 eV with the supercell's settings. Unless it is said below, a deep level stays put while those edges move, so its depth changes by that edge's shift.", "With r²SCAN, VASP also relaxed the states that are stable or nearly so in a larger supercell, of 160 atoms whose images lie 13.9 Å apart, and corrected them likewise. That changed their energies by +0.01 eV at +1 with the hole trapped, −0.01 eV at 0, −0.01 eV at −1 and −0.06 eV at −2. The results include those changes, while the structures and the relaxation that follows a capture are the first cell's. Any other charge takes the change of the nearest one that was repeated without a trapped carrier. Counting from the valence-band top, the first cell alone gave (+1/0) at 0.50 eV; (0/−2) at 5.20 eV. Not all of that is settled.", "The level (0/−2) takes more than one electron at once (negative U), and there the charge −1 lies 0.39 eV higher.", "At a charge of 0, it has 6 O at 2.16 Å, where Sc had 6 O at 2.12 Å. At a charge of −2, it has 6 O at 2.47 Å, where Sc had 6 O at 2.12 Å, and lies 0.5 Å off the site. At a charge of +1 the defect has the localised hole. It is shared by two O, which close from 2.83 to 2.55 Å and hold 52% and 22% of its orbital.", "At a charge of +2 it or the atoms near it can rearrange, but the best such structure that was found misses being stable by 0.78 eV where it comes nearest: it has 6 O at 2.05 to 2.33 Å, where Sc had 6 O at 2.12 Å, and lies 0.4 Å off the site, and one O atom has moved 1.3 Å off its site, and two O have formed a bond of 1.53 Å.", "At a charge of −2 the defect can capture a hole from the valence-band top, which frees 4.79 eV. The atoms then move, by 5.6 amu^½ Å in mass-weighted distance, and give 1.33 eV to phonons, so the emission peaks at 3.45 eV. Of that relaxation, 0.31 eV is the correction for the cell's size, mostly for the ions' polarisation beyond it. The motion and its forces are only those within the cell. By the forces that set off that motion, the phonons' mean energy is 50 meV, and so the Huang–Rhys factor is 27. That makes the band 0.61 eV wide at half its height in the cold, and 0.70 eV at 300 K. The two states' parabolas cross 2.2 eV up, which is the classical barrier to capture without light. Any error in HSE06's gap passes into these energies. This capture is at the level (−1/−2), 4.79 eV above the valence-band top and 0.91 eV below the conduction-band bottom. That isn't among the levels above, since the state at a charge of −1 misses being stable by 0.39 eV where it comes nearest. In that state, with one unpaired electron and 42% of the atoms' spin on one In, it has 6 O at 2.28 Å, where Sc had 6 O at 2.12 Å. Stiff modes rule the phonons' mean energy, so the Huang–Rhys factor is a lower bound. The hole is taken from its band's edge, though by this method it first traps itself in this crystal, by 0.43 eV, which would lower the zero-phonon line by as much. In our tests of an earlier version of this method in GaN, emission peaks were 0.15 to 0.9 eV too low, or 4 to 26% of its gap.", "A hole traps itself beside it by 0.49 eV, and in the perfect crystal by 0.43 eV, so the defect hardly binds it, and the energy and levels at a charge of +1 aren't counted.", "These numbers aren't settled, and are only for information. With the Fermi level at the valence-band top, the formation energy came out at 0.52 eV at a charge of +2 and −0.25 eV at +1. A localised carrier's energy is from an orbital of the distorted cell without it, and moves with its band edge from r²SCAN to HSE06. Counted from the valence-band top, the runs put the level (+1/0) at 0.49 eV.", "O₂ is taken as no richer than at 1000 K and 1 bar, and all else is at 0 K. With the Fermi level less than 0.40 eV below the conduction-band bottom its energy is below zero, so it would form until it had pushed the Fermi level back.", "The level (0/−2) lies inside r²SCAN's own conduction band, and would leave the gap if it moved with that edge to HSE06's. HSE06 often makes so wide a gap too narrow, by a few tenths of an eV or, in the widest, by over 2 eV, so levels may lie further from one edge or both than is given, and one just inside the true gap may be missed. The edges' error also passes into the formation energies of charged states, and of those with a shallow or localised carrier.", "The chemical potentials rest on energies at 0 K in r²SCAN, by our DFT code, of the elements, the host and any competing phases, each relaxed within its symmetry and searched for lower magnetic states in small cells. Those phases were picked from lists of known and predicted crystals by earlier calculations and learned potentials' estimates, so one may have been missed. Unmeasured cells that seem to be only the host with a little of the guest weren't counted.", "The formation energy depends only on the difference between the two chemical potentials, and other pairs may give the same."], "on HSE06": ["Our DFT code then relaxed the perfect cell and five of the defect's structures in HSE06, on the same lattice. The perfect cell's atoms moved by up to 0.01 Å, which gained 0.01 eV, and the defect's structures were given the same moves beforehand. The valence-band top and the gap of 5.71 eV are HSE06's by our DFT code for the crystal's own cell, whose atoms were relaxed likewise, but on a k-mesh and with its symmetry kept. That widened the gap by 0.02 eV.", "The study in r²SCAN has these doubts. A hole traps itself beside it by 0.49 eV, and in the perfect crystal by 0.43 eV, so the defect hardly binds it, and the energy and levels at a charge of +1 aren't counted. The hybrid started only from its structures, so a level beside a charge of +1 isn't settled here either.", "At each structure's end our DFT code searched for a lower electronic state, with the net spin free. The atoms were held in that search, so it can miss a state that is lower only once they have moved. For the states that count it found none more than 0.03 eV lower.", "With r²SCAN, VASP also relaxed the states that are stable or nearly so in a larger supercell, of 160 atoms whose images lie 13.9 Å apart, and corrected them likewise. That changed their energies by +0.01 eV at +1, −0.01 eV at 0, −0.01 eV at −1 and −0.06 eV at −2. HSE06 wasn't run in that cell, and its energies at those charges are given the same changes. Any other charge takes the change of the nearest one that was repeated without a trapped carrier. Where its own hole is spread and not trapped, that state takes the change of the one without it.", "As the Fermi level rises through the gap, the defect's charge seems to go from +1 to 0, then −2. (+1/0) isn't settled, and came out 0.24 eV above the valence-band top and 5.47 eV below the conduction-band bottom. (0/−2) lies 5.28 eV above the valence-band top and 0.43 eV below the conduction-band bottom. It takes more than one electron at once (negative U), and there the charge −1 lies 0.44 eV higher.", "Counting from the valence-band top, the study from r²SCAN's energies, in HSE06's gap of 5.69 eV on r²SCAN's structure, has (+1/0) at 0.49 eV; (0/−2) at 5.18 eV. That study's energy at a charge of +1 isn't plain r²SCAN's, whose self-interaction tends to spread a carrier. The trapped hole's energy is taken from its orbital, as calculated in the same structure without that carrier. Not all of that study's levels are settled.", "At a charge of 0, it has 6 O at 2.17 Å, where Sc had 6 O at 2.12 Å. At a charge of +1, with one unpaired electron and 60% of the atoms' spin on one O, it has 6 O at 2.14 to 2.27 Å, where Sc had 6 O at 2.12 Å. At a charge of −2, it has 6 O at 2.47 Å, where Sc had 6 O at 2.12 Å, and lies 0.5 Å off the site.", "At a charge of +2 it can rearrange, but the best such structure that was found misses being stable by 0.12 eV where it comes nearest: it has 6 O at 2.04 to 2.33 Å, where Sc had 6 O at 2.12 Å, and lies 0.4 Å off the site, and one O atom has moved 1.3 Å off its site, and two O have formed a bond of 1.49 Å.", "The defect's own relaxation in HSE06 gained 0.04 eV at +2, 0.02 eV at +1, 0.01 eV at 0, 0.04 eV at −1 and 0.01 eV at −2. With self-interaction taken out, the study in r²SCAN traps a hole 0.49 eV from the valence-band top, at a charge of +1. Methods can differ by half an eV or more on such a carrier, even on one structure.", "The following capture's numbers are only for information, and aren't settled, since one of its two states isn't counted as stable. At a charge of −2 the defect can capture a hole from the valence-band top, which frees 4.84 eV. The atoms then move, by 3.7 amu^½ Å in mass-weighted distance, and give 1.36 eV to phonons, so the emission peaks at 3.48 eV. Of that relaxation, 0.31 eV is the correction for the cell's size, mostly for the ions' polarisation beyond it. The motion and its forces are only those within the cell. By the forces that set off that motion, the phonons' mean energy is 52 meV, and so the Huang–Rhys factor is 26. That makes the band 0.63 eV wide at half its height in the cold, and 0.72 eV at 300 K. The two states' parabolas cross 2.2 eV up, which is the classical barrier to capture without light. Any error in HSE06's gap passes into these energies. This capture is at the level (−1/−2), 4.84 eV above the valence-band top and 0.87 eV below the conduction-band bottom. That isn't among the levels above, since the state at a charge of −1 misses being stable by 0.44 eV where it comes nearest. In that state, with one unpaired electron and 39% of the atoms' spin on one In, it has 6 O at 2.31 Å, where Sc had 6 O at 2.12 Å.", "HSE06 often makes so wide a gap too narrow, by a few tenths of an eV or, in the widest, by over 2 eV, so levels may lie further from one edge or both than is given, and one just inside the true gap may be missed.", "The search can miss holes that are trapped on separate anions, and the hybrid was given a further start for them only where its notes say so, on one choice of atoms. So a state with several holes may lie lower than any here, by some tenths of an eV or more, which would move or add levels on the valence band's side."], "on DD-RSH-CAM": ["Our DFT code then relaxed the perfect cell and five of the defect's structures in DD-RSH-CAM, on the same lattice. The perfect cell's atoms moved by up to 0.01 Å, which gained 0.05 eV, and the defect's structures were given the same moves beforehand. The valence-band top and the gap of 7.28 eV are DD-RSH-CAM's by our DFT code for the crystal's own cell, whose atoms were relaxed likewise, but on a k-mesh and with its symmetry kept. That widened the gap by 0.05 eV. DD-RSH-CAM's share of exact exchange falls from 100% at short range to 24% at long range, which is the inverse of the crystal's electronic permittivity, and is half way between at 0.3 Å.", "The study in r²SCAN has these doubts. A hole traps itself beside it by 0.49 eV, and in the perfect crystal by 0.43 eV, so the defect hardly binds it, and the energy and levels at a charge of +1 aren't counted. The hybrid started only from its structures, so a level beside a charge of +1 isn't settled here either.", "At a charge of +2, some of the holes are in a bond between the host's own O atoms. In DD-RSH-CAM the lowest such bond that we found in the perfect crystal, calculated likewise, has its own level (+2/0) 1.42 eV above the valence-band top. The defect's state in DD-RSH-CAM lies 1.15 eV higher than it would with such holes in such bonds far away (by that bond's energy in the first supercell), so they are taken as the host's, and that method counts no charge from +2 up. Whether a charge more positive than +1 is stable isn't known.", "At each structure's end our DFT code searched for a lower electronic state, with the net spin free. The atoms were held in that search, so it can miss a state that is lower only once they have moved. For the states that count it found none more than 0.03 eV lower.", "With r²SCAN, VASP also relaxed the states that are stable or nearly so in a larger supercell, of 160 atoms whose images lie 13.9 Å apart, and corrected them likewise. That changed their energies by +0.01 eV at +1, −0.01 eV at 0, −0.01 eV at −1 and −0.06 eV at −2. DD-RSH-CAM wasn't run in that cell, and its energies at those charges are given the same changes. Any other charge takes the change of the nearest one that was repeated without a trapped carrier. Where its own hole is spread and not trapped, that state takes the change of the one without it.", "As the Fermi level rises through the gap, the defect's charge seems to go from +2 to +1, then 0, then −2. (+2/+1) isn't settled, and came out 0.58 eV above the valence-band top and 6.70 eV below the conduction-band bottom. (+1/0) isn't settled, and came out 1.18 eV above the valence-band top and 6.10 eV below the conduction-band bottom. (0/−2) lies 6.25 eV above the valence-band top and 1.03 eV below the conduction-band bottom. It takes more than one electron at once (negative U), and there the charge −1 lies 0.42 eV higher.", "Counting from the valence-band top, the study from r²SCAN's energies, in HSE06's gap of 5.7 eV, has (+1/0) at 0.49 eV; (0/−2) at 5.18 eV. That puts (+1/0) 5.21 eV and (0/−2) 0.52 eV below HSE06's conduction-band bottom. That study's energy at a charge of +1 isn't plain r²SCAN's, whose self-interaction tends to spread a carrier. The trapped hole's energy is taken from its orbital, as calculated in the same structure without that carrier. Not all of that study's levels are settled.", "At a charge of 0, it has 6 O at 2.17 Å, where Sc had 6 O at 2.12 Å. At a charge of +1, with one unpaired electron and 78% of the atoms' spin on one O, it has 6 O at 2.12 to 2.30 Å, where Sc had 6 O at 2.12 Å. At a charge of +2, it has 6 O at 2.04 to 2.32 Å, where Sc had 6 O at 2.12 Å, and lies 0.4 Å off the site, and one O atom has moved 1.4 Å off its site, and two O have formed a bond of 1.47 Å. At a charge of −2, it has 6 O at 2.47 Å, where Sc had 6 O at 2.12 Å, and lies 0.5 Å off the site.", "The defect's own relaxation in DD-RSH-CAM gained 0.08 eV at +2, 0.11 eV at +1, 0.01 eV at 0, 0.09 eV at −1 and 0.03 eV at −2. With self-interaction taken out, the study in r²SCAN traps a hole 0.49 eV from the valence-band top, at a charge of +1. Methods can differ by half an eV or more on such a carrier, even on one structure.", "The following capture's numbers are only for information, and aren't settled, since one of its two states isn't counted as stable. At a charge of −2 the defect can capture a hole from the valence-band top, which frees 5.83 eV. The atoms then move, by 3.4 amu^½ Å in mass-weighted distance, and give 1.43 eV to phonons, so the emission peaks at 4.39 eV. Of that relaxation, 0.33 eV is the correction for the cell's size, mostly for the ions' polarisation beyond it. The motion and its forces are only those within the cell. By the forces that set off that motion, the phonons' mean energy is 53 meV, and so the Huang–Rhys factor is 27. That makes the band 0.65 eV wide at half its height in the cold, and 0.74 eV at 300 K. The two states' parabolas cross 3.4 eV up, which is the classical barrier to capture without light. Any error in DD-RSH-CAM's gap passes into these energies. This capture is at the level (−1/−2), 5.83 eV above the valence-band top and 1.45 eV below the conduction-band bottom. That isn't among the levels above, since the state at a charge of −1 misses being stable by 0.42 eV where it comes nearest. In that state, with one unpaired electron and 38% of the atoms' spin on one In, it has 6 O at 2.28 to 2.32 Å, where Sc had 6 O at 2.12 Å.", "In our tests on oxides of Zn, Cd or main-group metals, DD-RSH-CAM's gap was usually wider than the measured one, in nine of them by 0.7 eV on average. So this gap may be too wide, and levels may lie nearer one edge or both than is given.", "The search can miss holes that are trapped on separate anions, and the hybrid was given a further start for them only where its notes say so, on one choice of atoms. So a state with several holes may lie lower than any here, by some tenths of an eV or more, which would move or add levels on the valence band's side.", "This In has no valence electron left to give once the defect's charge is 0, so at +2 the further holes are on the host's atoms."]}, "run_times": ["HSE06 single point, with a search for lower states, in our DFT code (80 atoms): 18 s on one H200.", "HSE06 relaxation, with a search for lower states, in our DFT code (80 atoms): 15 s on one H200.", "HSE06 band edges of the host in our DFT code (40 atoms): 44 s on 16 vCPUs (AMD EPYC).", "HSE06 relaxation of the host's own cell in our DFT code (40 atoms): 368 s on 8 vCPUs (Intel Xeon).", "HSE06 band edges of the host in our DFT code (40 atoms): 79 s on 8 vCPUs (AMD EPYC).", "HSE06 relaxation, with a search for lower states, in our DFT code, 6 runs (80 atoms): 432 to 2,108 s each on 8 vCPUs (AMD EPYC, Intel Xeon).", "DD-RSH-CAM single point, with a search for lower states, in our DFT code, 2 runs (80 atoms): 509 to 1,309 s each on 8 vCPUs (AMD EPYC, Intel Xeon).", "DD-RSH-CAM relaxation, with a search for lower states, in our DFT code, 7 runs (80 atoms): 453 to 4,887 s each on 8 vCPUs (AMD EPYC, Intel Xeon).", "DD-RSH-CAM band edges of the host in our DFT code, 2 runs (40 atoms): 67 to 193 s each on 16 vCPUs (AMD EPYC, Intel Xeon).", "DD-RSH-CAM relaxation of the host's own cell in our DFT code (40 atoms): 847 s on 8 vCPUs (Intel Xeon).", "HSE06 single point, with a search for lower states, in our DFT code (80 atoms): 271 s on 8 vCPUs (AMD EPYC).", "HSE06 single point of a reference in our DFT code, 2 runs (1 to 2 atoms): 26 to 34 s each on 8 vCPUs (AMD EPYC).", "r²SCAN single point, with a search for lower states, in our DFT code, 4 runs (80 atoms): 55 to 115 s each on 8 vCPUs (AMD EPYC, Intel Xeon).", "r²SCAN single point of a reference in our DFT code, 2 runs (1 to 2 atoms): 4 to 11 s each on 8 vCPUs (AMD EPYC)."]}